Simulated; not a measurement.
{"formula": "Y2Fe4RhB4", "space_group": "Fmmm", "property": "orbital make-up of the electronic states", "method": {"name": "r²SCAN, with Löwdin's projections of the states", "program": "our DFT code", "known_error": "In our tests on 61 crystals, our DFT code and VASP agreed within 0.05 eV on a centre and 1 point on a share nine times in ten, but another choice of orbitals often changes a share by 10 to 60% of itself, and typically moves a centre by 0.1 eV, or by 0.3 for an early metal's d and 0.7 for a metal's p."}, "notes": ["Our DFT code projects the states on free atoms' orbitals, made orthogonal by Löwdin's method, and our own script averages over energy, so counts and shares are approximate.", "A shell's centre is the mean energy of the middle 80% of its filled states, over all its element's atoms, and its marks are the means around their 10% and 90% points. Its count includes its share of the bonds, so a formally empty shell has one too.", "Energies are from the Fermi level, and states are counted down to −12 eV, or −17 for Y 4d and B 2p. A shell may have gaps between its marks, so its centre is a mean and needn't be a level. Weight in a distant band can pull a mark far out, and the centre too.", "Densities of states are of both spins, and are converged to about 5%, except beside narrow peaks and in dips. Those at the Fermi level are averaged over about 0.1 eV, so beside a steep edge they take in its tail.", "The rest of the states lies in shells that aren't named, such as most elements' outer s, or in no orbital, as between the atoms. Most metals' empty p shells aren't projected on, so their neighbours' counts and shares take in part of that weight.", "The d shell of Y is wide enough to take in part of the neighbours' states, so its weight in the filled states and at the Fermi level can be too high.", "The remaining notes are on the crystal's structure and ground state.", "r²SCAN puts the magnetic metals Cr, Fe and Co too low in energy beside many of their compounds, so one that has been made can seem unstable, most of all where that element is among its competing phases.", "r²SCAN can give a metal moments that are too large, or that the real one lacks, and can choose the wrong order."], "structure": {"cell": {"a": 5.036, "b": 9.782, "c": 10.833}, "sites": [["Y", "8i", 0, 0, 0.3503], ["Fe", "8e", 0.25, 0.25, 0], ["Fe", "8f", 0.25, 0.25, 0.25], ["Rh", "4a", 0, 0, 0], ["B", "16m", 0, 0.1613, 0.1376]], "relaxed_in": "r²SCAN", "starting_structure": "a calculated one from the Open Quantum Materials Database"}, "values": {"filled_shells": {"Y 4d": {"electrons_per_atom": 2.0, "centre_eV": -3.08, "lower_mark_eV": -7.4, "upper_mark_eV": -0.6}, "Fe 3d": {"electrons_per_atom": 6.8, "centre_eV": -2.41, "lower_mark_eV": -4.8, "upper_mark_eV": -0.7}, "Rh 4d": {"electrons_per_atom": 8.2, "centre_eV": -3.46, "lower_mark_eV": -5.9, "upper_mark_eV": -1.4}, "B 2p": {"electrons_per_atom": 2.6, "centre_eV": -3.6, "lower_mark_eV": -5.9, "upper_mark_eV": -1.4}}, "states_at_the_fermi_level_per_eV_per_atom": 0.38, "mean_states_per_eV_per_atom_in_ranges_from_the_fermi_level": {"−1.5 to 0 eV": 0.71, "−0.3 to 0 eV": 0.42, "0 to 0.3 eV": 0.36, "0 to 1.5 eV": 0.55}, "shares_at_the_fermi_level_percent": {"Fe 3d": 58, "Y 4d": 16, "Rh 4d": 10, "B 2p": 10, "the rest": 5}, "states_at_the_fermi_level_per_eV_per_atom_of_its_element": {"Y 4d": 0.34, "Fe 3d": 0.62, "Rh 4d": 0.43, "B 2p": 0.11}}, "ground_state": {"method": "r²SCAN", "program": "our DFT code", "energy_above_hull_meV_per_atom": 72, "magnetic_order": "ferrimagnetic"}, "notes_on_the_results": {"notes": ["Within 1.5 eV of the Fermi level the density of states, per eV and atom and averaged over about 0.1 eV, is highest (1.03) at −1.25 eV. Within 1.5 eV of the Fermi level it is lowest (0.35) at +0.15 eV."]}, "run_times": {"this_property": ["Our DFT code, r²SCAN single point with density of states (22 atoms, 256 k-points, 1,350-point k-mesh for the density of states, spin-polarised): 2.4 min on 16 vCPUs (AMD EPYC)."]}}